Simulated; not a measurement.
{"formula": "AgMn2PaO6", "space_group": "R3", "property": "electric field gradients and quadrupole couplings", "method": {"name": "r²SCAN+U (U = 1.7 eV on Mn)", "program": "dft", "known_error": "In our tests on 74 crystals, none a known magnet or with a U, 83 quadrupole couplings lay typically 10% from the measured ones, but small ones can be far off, and in four salts with nearly degenerate d orbitals Fe's Mössbauer splittings were mostly 1.6 to 3 times too large."}, "notes": ["The gradients are for atoms at rest. Vzz is the tensor's principal value of largest size. A coupling is the size of eQVzz/h, for the isotope's tabulated quadrupole moment Q (Stone, IAEA, INDC(NDS)-0833, 2021). A site's number counts its element's sites in the structure's order.", "Spin–orbit coupling is left out, which can move the gradients at and beside Pa. In our tests it moved some heavy elements' by next to nothing, and Bi's in Bi₂Se₃ by over half.", "The gradients are those of the magnetic state, whose order, uneven filling of the orbitals or slight distortion can give a site a gradient or an asymmetry that the structure's symmetry forbids. Where it makes a site's atoms differ, the largest is given. An NQR line leaves out the hyperfine field of that order, which would split it.", "The remaining notes are on the crystal's structure and ground state.", "Few compounds of Pa have been made, so a missing competing phase is likelier than usual.", "In our tests on oxides of divalent Mn or Ni, the gap in r²SCAN with a U was mostly too narrow, by up to 1.8 eV.", "r²SCAN+U can choose the wrong magnetic order, or give one to a crystal that really has none."], "values": {"sites": {"Ag": {"Vzz_1e21_V_per_m2": 5.58, "asymmetry": 0.0}, "Mn1": {"Vzz_1e21_V_per_m2": 0.092, "asymmetry": 0.0, "Vzz_axis": "along c", "isotope": "55Mn", "quadrupole_coupling_size_MHz": 0.733, "highest_NQR_line_MHz": 0.22}, "Mn2": {"Vzz_1e21_V_per_m2": -0.26, "asymmetry": 0.0, "Vzz_axis": "along c", "isotope": "55Mn", "quadrupole_coupling_size_MHz": 2.05, "highest_NQR_line_MHz": 0.616}, "Pa": {"Vzz_1e21_V_per_m2": null}, "O1": {"Vzz_1e21_V_per_m2": 6.76, "asymmetry": 0.23, "isotope": "17O", "quadrupole_coupling_size_MHz": 4.19, "highest_NQR_line_MHz": 1.24}, "O2": {"Vzz_1e21_V_per_m2": 6.81, "asymmetry": 0.12, "isotope": "17O", "quadrupole_coupling_size_MHz": 4.21, "highest_NQR_line_MHz": 1.26}}}, "structure": {"cell": {"a": 5.424, "c": 14.366}, "sites": [["Ag", "3a", 0, 0, 0], ["Mn", "3a", 0, 0, 0.228], ["Mn", "3a", 0, 0, 0.7401], ["Pa", "3a", 0, 0, 0.5259], ["O", "9b", 0.0624, 0.3541, 0.815], ["O", "9b", 0.0894, 0.7528, 0.2984]], "relaxed_in": "r²SCAN+U (U = 1.7 eV on Mn)", "starting_structure": "a calculated one from the Alexandria database"}, "ground_state": {"method": "r²SCAN+U", "program": "dft", "energy_above_hull_meV_per_atom": 151, "magnetic_order": "ferromagnetic"}, "notes_on_the_results": {"notes": ["In 10²¹ V/m², Vzz comes out as +54.0 (asymmetry 0.00) at Pa. That isn't given as a value, since the f shell may be partly filled, and this calculation can't be relied on for which of its orbitals are filled.", "By Löwdin's projections, Mn1's d orbitals hold 4.98 electrons, and dxy + dx²−y² − (dxz + dyz)/2 − dz² is 0.00, with z along the axis of Vzz; Mn2's d orbitals hold 5.17 electrons, and dxy + dx²−y² − (dxz + dyz)/2 − dz² is −0.01, with z along the axis of Vzz. These counts move charge from anions to cations, so they compare only between sites with like neighbours, and to about 0.03 electron. A positive imbalance makes Vzz more positive, but uneven p orbitals, which aren't counted, often outweigh it."]}, "run_times": {"this_property": ["r²SCAN+U single point with electric field gradients (10 atoms, 400 k-points, spin-polarised): 29 s on 16 vCPUs (Intel Xeon).", "r²SCAN+U single point (10 atoms, 400 k-points, spin-polarised): 85 s on 16 vCPUs (Intel Xeon).", "Together these used 30 vCPU-minutes."]}}